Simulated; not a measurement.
{"series": "a molecule that passivates one dangling bond and frees an H atom (at H114, a dangling bond on Si, backed by one Ge, one O and one Si) in a stack of HfO₂/SiO₂ on Si₀.₅Ge₀.₅(001), by the molecule", "what_changes": "the molecule", "about": "These values are gathered from the members' own records, and the series may have further members that aren't given here. A pair of members is compared in the methods that have both. The methods disagree on it if two put it in opposite orders, each by more than any stated margin, and it's otherwise too close to tell if one is within that margin. Signs are counted likewise. A percentage is null where the mean size is within the margin. Agreement between methods doesn't show that they're right.", "quantities": [{"quantity": "the barrier from the start, in eV", "methods_and_checks": ["Plane-wave PAW DFT, with waves that fade out about a cutoff of 510 eV and end at 561, the one k-point (¼, ¼, ¼) and 0.01 eV of Gaussian smearing. A learned potential proposed each route, and r²SCAN and HSE06 each relaxed its ends and its elastic band, unless a member's note says otherwise. The other hybrids are single points on HSE06's path, and the other functionals on r²SCAN's. Each member has its own lowest route, so the partner atoms can differ, as well as what the series changes. A route has a start and an end. Each is this route's own local minimum, with the reactants or the products side by side, and their lowest form can lie well under it. A site alone was relaxed once from the clean stack's structure, with no search for lower forms. Against 10 measured activation energies of H₂'s reaction with dangling bonds and of the H's loss, with zero-point terms, HSE06 was 0.35 eV off on average (16% of their size). That missed our marks, but beat predicting no change between like cases. The others' mean misses were: HISS 0.36 eV (17%), r²SCAN 0.39 eV (18%). At the Si and Ge of a channel, its barriers counted from H₂ in the gas were on average 0.33 eV too low (21%), and its energies to free an H atom 0.48 eV too high (18%). Some of the measured barriers count from H₂ dissolved in the oxide, which could move that first error by 0.1 eV (6%) either way. Those are all in Si, SiGe, SiC or SiO₂, and no other material's, passivant's or step's energy was checked."], "members": [{"member": "H₂", "note": "In HSE06 and r²SCAN the H that is given off ends bonded to Hf266, and not as a free atom. In r²SCAN another route's end, with the products placed otherwise, lies 0.42 eV under this one's, so the barrier from there is that much higher. The two paths differ in whether Hf266–H290 changes, so some of the functionals' spread may come from that.", "HSE06": 1.0, "HISS": 0.99, "LC-ωPBE": 0.98, "r²SCAN": 0.99, "r²SCAN+rVV10": 1.0, "RPBE": 1.04}, {"member": "H₂O", "note": "In HSE06 the molecule starts bonded to Hf266, 1.17 eV under the separated parts, so the barrier from the start includes freeing it from there. In HSE06 and r²SCAN the H that is given off ends bonded to Si1, and not as a free atom. In r²SCAN the path passes a well of at least 0.49 eV, so it is more than one step, and only one of its tops was climbed.", "HSE06": 1.44, "HISS": 1.6, "LC-ωPBE": 1.6, "r²SCAN": 1.38, "r²SCAN+rVV10": 1.39, "RPBE": 1.22}], "agreement": {"margin": 0.05, "all methods": {"on_each_member's_sign": {"agree": 2, "disagree": 0}, "on_each_pair's_order": {"agree": 1, "disagree": 0}}, "HISS against HSE06": {"on_each_member's_sign": {"agree": 2, "disagree": 0}, "on_each_pair's_order": {"agree": 1, "disagree": 0}, "mean_difference": 0.075, "mean_absolute_difference_as_percent_of_the_mean_size": 7.0, "mean_absolute_difference_in_changes_between_members_as_percent_of_their_mean_size": 38.6}, "LC-ωPBE against HSE06": {"on_each_member's_sign": {"agree": 2, "disagree": 0}, "on_each_pair's_order": {"agree": 1, "disagree": 0}, "mean_difference": 0.07, "mean_absolute_difference_as_percent_of_the_mean_size": 7.4, "mean_absolute_difference_in_changes_between_members_as_percent_of_their_mean_size": 40.9}, "r²SCAN against HSE06": {"on_each_member's_sign": {"agree": 2, "disagree": 0}, "on_each_pair's_order": {"agree": 1, "disagree": 0}, "mean_difference": -0.035, "mean_absolute_difference_as_percent_of_the_mean_size": 2.9, "mean_absolute_difference_in_changes_between_members_as_percent_of_their_mean_size": 11.4}, "r²SCAN+rVV10 against HSE06": {"on_each_member's_sign": {"agree": 2, "disagree": 0}, "on_each_pair's_order": {"agree": 1, "disagree": 0}, "mean_difference": -0.025, "mean_absolute_difference_as_percent_of_the_mean_size": 2.0, "mean_absolute_difference_in_changes_between_members_as_percent_of_their_mean_size": 11.4}, "RPBE against HSE06": {"on_each_member's_sign": {"agree": 2, "disagree": 0}, "on_each_pair's_order": {"agree": 1, "disagree": 0}, "mean_difference": -0.09, "mean_absolute_difference_as_percent_of_the_mean_size": 10.7, "mean_absolute_difference_in_changes_between_members_as_percent_of_their_mean_size": 59.1}}}, {"quantity": "the top's height over the separated reactants, with the site neutral, any molecule in the gas and any carrier at the band edge of Si₀.₅Ge₀.₅, in eV", "methods_and_checks": ["Plane-wave PAW DFT, with waves that fade out about a cutoff of 510 eV and end at 561, the one k-point (¼, ¼, ¼) and 0.01 eV of Gaussian smearing. A learned potential proposed each route, and r²SCAN and HSE06 each relaxed its ends and its elastic band, unless a member's note says otherwise. The other hybrids are single points on HSE06's path, and the other functionals on r²SCAN's. Each member has its own lowest route, so the partner atoms can differ, as well as what the series changes. A route has a start and an end. Each is this route's own local minimum, with the reactants or the products side by side, and their lowest form can lie well under it. A site alone was relaxed once from the clean stack's structure, with no search for lower forms. Against 10 measured activation energies of H₂'s reaction with dangling bonds and of the H's loss, with zero-point terms, HSE06 was 0.35 eV off on average (16% of their size). That missed our marks, but beat predicting no change between like cases. The others' mean misses were: HISS 0.36 eV (17%), r²SCAN 0.39 eV (18%). At the Si and Ge of a channel, its barriers counted from H₂ in the gas were on average 0.33 eV too low (21%), and its energies to free an H atom 0.48 eV too high (18%). Some of the measured barriers count from H₂ dissolved in the oxide, which could move that first error by 0.1 eV (6%) either way. Those are all in Si, SiGe, SiC or SiO₂, and no other material's, passivant's or step's energy was checked."], "members": [{"member": "H₂", "note": "In HSE06 and r²SCAN the H that is given off ends bonded to Hf266, and not as a free atom. In r²SCAN another route's end, with the products placed otherwise, lies 0.42 eV under this one's, so the barrier from there is that much higher. The two paths differ in whether Hf266–H290 changes, so some of the functionals' spread may come from that.", "HSE06": 0.89, "HISS": 0.84, "LC-ωPBE": 0.87, "r²SCAN": 0.82, "r²SCAN+rVV10": 0.72, "RPBE": 1.12}, {"member": "H₂O", "note": "In HSE06 the molecule starts bonded to Hf266, 1.17 eV under the separated parts, so the barrier from the start includes freeing it from there. In HSE06 and r²SCAN the H that is given off ends bonded to Si1, and not as a free atom. In r²SCAN the path passes a well of at least 0.49 eV, so it is more than one step, and only one of its tops was climbed.", "HSE06": 0.27, "HISS": 0.3, "LC-ωPBE": 0.39, "r²SCAN": 0.01, "r²SCAN+rVV10": -0.21, "RPBE": 0.5}], "agreement": {"margin": 0.05, "all methods": {"on_each_member's_sign": {"agree": 1, "disagree": 1}, "on_each_pair's_order": {"agree": 1, "disagree": 0}}, "HISS against HSE06": {"on_each_member's_sign": {"agree": 2, "disagree": 0}, "on_each_pair's_order": {"agree": 1, "disagree": 0}, "mean_difference": -0.01, "mean_absolute_difference_as_percent_of_the_mean_size": 6.9, "mean_absolute_difference_in_changes_between_members_as_percent_of_their_mean_size": 12.9}, "LC-ωPBE against HSE06": {"on_each_member's_sign": {"agree": 2, "disagree": 0}, "on_each_pair's_order": {"agree": 1, "disagree": 0}, "mean_difference": 0.05, "mean_absolute_difference_as_percent_of_the_mean_size": 12.1, "mean_absolute_difference_in_changes_between_members_as_percent_of_their_mean_size": 22.6}, "r²SCAN against HSE06": {"on_each_member's_sign": {"agree": 1, "disagree": 0, "too_close_to_tell": 1}, "on_each_pair's_order": {"agree": 1, "disagree": 0}, "mean_difference": -0.165, "mean_absolute_difference_as_percent_of_the_mean_size": 28.4, "mean_absolute_difference_in_changes_between_members_as_percent_of_their_mean_size": 30.6}, "r²SCAN+rVV10 against HSE06": {"on_each_member's_sign": {"agree": 1, "disagree": 1}, "on_each_pair's_order": {"agree": 1, "disagree": 0}, "mean_difference": -0.325, "mean_absolute_difference_as_percent_of_the_mean_size": 56.0, "mean_absolute_difference_in_changes_between_members_as_percent_of_their_mean_size": 50.0}, "RPBE against HSE06": {"on_each_member's_sign": {"agree": 2, "disagree": 0}, "on_each_pair's_order": {"agree": 1, "disagree": 0}, "mean_difference": 0.23, "mean_absolute_difference_as_percent_of_the_mean_size": 39.7, "mean_absolute_difference_in_changes_between_members_as_percent_of_their_mean_size": 0.0}}}]}